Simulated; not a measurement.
{"material": "amorphous SiO₂/largely crystalline HfO₂ with an oxide layer of 50% Mo and 50% Y", "family": "dipole layers between amorphous silica and largely crystalline hafnia", "design": {"dopant": "Y", "codopant": "Mo", "share": 50}, "added_cations_1e14_per_cm2": {"Mo": 3.63, "Y": 3.63}, "method": "Learned potentials made this structure. NEP89 quenched the two films, and PET-MAD relaxed them, and then, with every mass set to 25 u, melted the middle of the stack at 5000 K, held it at 3200 K for 4.5 ps, cooled it to 1400 K in 9 ps and then to 100 K, and relaxed it. r²SCAN at 500 eV (PAW, Γ point, dipole correction) then relaxed it for up to 12 steps, towards 0.12 eV/Å. Atoms tagged 0 stayed where the potentials put them, and those tagged 2 moved as one body. The undoped stacks' and crystalline oxides' values were calculated beforehand in the DFT code, with the same PAW files. A threshold shift is the vacuum step of a blank, which is the same stack with a layer of HfO₂, less this stack's.", "check_against_measurements": "This method missed its check: for six elements, differences between mean shifts were 0.32 V off, where 0.25 was allowed and predicting no change gives 0.44. That supports a large change's direction, and not its size. The other quantities are unchecked. No measured shift was compared for Mo. Measured with Y alone, in other stacks: −0.14 V for 0.1 nm of its oxide, and −0.22 V for 0.7 nm (Zheng et al., IEEE Transactions on Electron Devices, 2022).", "limits": "There is no silicon channel, gate metal or fixed charge, and the layer was put at the interface by hand. The potentials have no explicit long-range electrostatics. PET-MAD's energies favour large dipoles more than r²SCAN's do, so it probably exaggerates differences between layers. The slab's free faces can set its gap. The melt's height is fixed by an assumed volume for each oxide, which the added thickness mostly repeats.", "note": "This is one small glass. Its step scatters from glass to glass by 0.6 to 1.2 V, depending on the layer, so only the mean of many is a prediction. A state's shares are as the DFT code divides it among the atoms, and another division would give other shares.", "zero_of_the_shifts": "The blank only adds HfO₂ to HfO₂, which should shift nothing, yet its vacuum step lies 0.26 ± 0.05 V from that of the stack with no layer, for an unknown cause. So the zero of these shifts is unsure by about that much, and those from the blank were mostly more negative than the measured ones. This layer's mean shift is negative from the blank and positive from the stack with no layer, so the calculation doesn't show which way it moves a threshold.", "threshold_shift_of_all_cells_V": {"mean": -0.226, "standard_error": 0.074, "cells": 128, "mean_from_the_stack_with_no_layer": 0.039}, "r2SCAN": {"vacuum_step_hafnia_less_silica_eV": -2.232, "slab_gap_eV": 2.229, "highest_filled_state_shares": {"O": 0.96, "Si": 0.04, "Hf": 0.0, "Y": 0.01, "Mo": 0.0}, "lowest_empty_state_shares": {"O": 0.37, "Si": 0.01, "Hf": 0.02, "Y": 0.01, "Mo": 0.59}, "threshold_shift_V": 0.809, "largest_force_left_eV_per_angstrom": 0.113, "dopants": {"Mo": {"effective_coordination_number": 3.97, "oxygen_bond_angstrom": 1.79, "share_of_its_oxygens_on_Si": 0.18, "share_of_its_oxygens_on_Hf": 0.35}, "Y": {"effective_coordination_number": 5.21, "oxygen_bond_angstrom": 2.245, "share_of_its_oxygens_on_Si": 0.4, "share_of_its_oxygens_on_Hf": 0.3}}, "Si_O_Si_bridges": 43, "oxygens_on_one_Si": 10, "O_O_bonds": 0}, "structure_from_the_learned_potentials": {"cell_angstrom": [10.5, 10.5, 30.0], "elements": "O O Si O O O O O O Si Si O Si Si Si O O O Si O O O Si O O O Si Si O O Si O O O Si O Si O O Si O O O O O Si O Si O Si Si O O Si Si Si O O O O O Si O O O O Si Si O O O O Hf Hf O Hf O O Hf O Hf O O Hf Hf O Hf O Hf O O O O O O Hf O O O O O Hf O Hf O O Hf Hf O O Hf O O O O O O O O O Hf O O O O Hf O O Hf Hf Hf O O Hf O Hf Hf O O O O O Hf O O Y O Mo O Mo O O O O Mo O O O Y Y O O O O O Mo O O Y O", "tags": "10000100011111010100010000011110100100011101110110011100100100010010101011121212111122212122221111112211112121212221212212112212111122222222112211111111111111111111111111", "positions_angstrom": [[5.315, 4.28, 10.173], [2.27, 1.735, 8.386], [4.449, 5.534, 6.188], [8.019, 7.15, 5.196], [8.524, 3.012, 6.42], [0.723, 4.574, 10.405], [5.318, 6.712, 5.448], [0.569, 9.319, 8.636], [6.514, 10.289, 7.686], [2.744, 0.73, 9.57], [2.744, 7.064, 11.499], [5.748, 8.724, 9.674], [0.596, 1.538, 11.575], [1.338, 6.658, 14.27], [6.81, 8.898, 8.504], [9.333, 9.573, 14.537], [5.598, 1.404, 5.823], [8.332, 9.033, 9.127], [6.651, 0.181, 6.088], [6.735, 7.722, 7.394], [9.37, 0.597, 7.839], [1.055, 8.047, 15.12], [8.494, 4.187, 7.533], [1.124, 5.967, 8.311], [9.398, 8.479, 6.887], [2.342, 7.92, 7.165], [1.857, 1.486, 6.798], [9.777, 3.849, 10.174], [4.017, 1.199, 10.42], [3.04, 5.796, 10.47], [10.274, 0.419, 14.258], [7.057, 4.287, 8.233], [3.846, 3.839, 12.39], [2.818, 5.676, 6.094], [5.484, 4.293, 8.578], [1.521, 2.592, 12.378], [4.62, 2.615, 6.321], [8.17, 0.663, 5.651], [8.886, 5.684, 7.117], [5.515, 8.596, 11.28], [2.386, 6.768, 13.057], [6.649, 7.682, 11.888], [1.88, 10.378, 6.566], [3.958, 8.105, 11.479], [10.435, 0.536, 12.679], [1.495, 5.869, 9.883], [4.791, 5.529, 7.784], [2.916, 2.782, 13.148], [5.52, 10.101, 11.952], [1.972, 9.331, 7.8], [1.638, 6.504, 6.845], [8.685, 4.772, 10.864], [9.616, 7.774, 16.759], [5.368, 3.844, 11.746], [9.27, 1.555, 6.516], [6.573, 7.714, 5.774], [1.275, 7.299, 10.727], [0.367, 1.914, 6.239], [4.869, 4.063, 5.588], [5.867, 2.271, 11.84], [4.868, 2.918, 7.922], [9.285, 6.987, 6.234], [3.149, 9.836, 8.792], [6.287, 4.765, 12.634], [9.59, 3.572, 8.561], [6.321, 9.27, 5.301], [4.839, 1.036, 11.807], [9.541, 9.507, 8.143], [1.508, 0.612, 10.618], [3.066, 2.214, 6.001], [9.938, 2.352, 10.828], [0.346, 6.641, 5.843], [5.022, 4.429, 20.682], [8.448, 4.279, 20.679], [1.362, 0.305, 19.09], [3.165, 0.677, 23.267], [6.603, 0.383, 21.11], [8.415, 9.768, 22.788], [4.822, 9.626, 20.58], [6.664, 7.364, 24.802], [10.14, 1.656, 19.572], [6.66, 3.094, 20.895], [10.193, 5.636, 21.155], [6.763, 1.704, 19.422], [10.165, 5.924, 23.278], [3.161, 4.55, 24.752], [8.418, 3.26, 24.375], [3.32, 3.164, 20.468], [4.916, 8.511, 24.372], [6.509, 5.703, 17.31], [1.416, 7.04, 22.986], [4.914, 1.795, 22.982], [4.915, 7.043, 22.984], [3.163, 9.801, 24.735], [10.025, 1.037, 17.388], [8.322, 9.464, 20.685], [8.374, 0.404, 19.312], [9.798, 3.708, 16.605], [10.213, 8.352, 21.011], [4.951, 6.012, 19.368], [10.163, 7.363, 24.801], [3.165, 5.924, 23.278], [3.104, 0.382, 21.054], [1.45, 4.227, 20.64], [1.311, 8.152, 18.937], [10.21, 3.122, 21.008], [6.664, 5.927, 23.275], [3.017, 1.617, 19.172], [10.169, 2.11, 24.795], [6.43, 8.362, 17.66], [8.415, 8.514, 24.373], [1.243, 2.902, 18.994], [8.42, 4.519, 22.795], [1.419, 1.794, 22.976], [1.41, 9.766, 22.788], [4.199, 8.562, 18.81], [6.667, 9.806, 24.744], [3.091, 8.289, 20.966], [4.92, 9.767, 22.789], [10.17, 4.552, 24.753], [1.413, 9.489, 20.706], [3.165, 2.107, 24.802], [6.771, 5.643, 21.081], [7.931, 7.072, 14.627], [4.911, 4.516, 22.796], [4.914, 3.26, 24.377], [8.556, 5.646, 19.164], [6.666, 4.553, 24.746], [3.084, 6.919, 19.471], [6.904, 6.927, 19.088], [10.177, 6.916, 19.573], [5.451, 3.408, 18.742], [8.414, 7.043, 22.984], [10.167, 0.675, 23.268], [6.665, 2.113, 24.798], [1.415, 8.51, 24.373], [6.665, 0.678, 23.27], [3.168, 7.36, 24.804], [10.164, 9.804, 24.743], [8.416, 1.794, 22.982], [10.213, 0.379, 21.143], [3.139, 5.606, 21.12], [1.418, 3.259, 24.374], [1.415, 4.515, 22.793], [2.626, 2.908, 14.725], [7.872, 6.041, 12.379], [3.121, 2.146, 17.267], [9.442, 7.804, 15.02], [4.931, 0.696, 19.158], [8.965, 2.173, 16.518], [1.094, 0.382, 15.17], [5.265, 3.645, 15.874], [4.422, 7.552, 15.956], [8.595, 8.135, 19.168], [5.164, 4.554, 17.296], [1.374, 5.645, 19.173], [5.33, 10.261, 15.86], [7.314, 1.997, 17.066], [1.778, 3.896, 16.616], [0.996, 9.469, 17.05], [6.49, 8.392, 20.55], [3.768, 1.301, 13.087], [3.042, 9.779, 16.879], [3.461, 5.169, 17.427], [8.532, 2.886, 19.128], [4.857, 8.883, 16.903], [9.21, 1.595, 14.786], [1.564, 5.445, 15.241], [3.456, 0.943, 15.486], [10.217, 6.597, 13.714]]}, "structure_after_r2SCAN": {"cell_angstrom": [10.5, 10.5, 30.0], "elements": "O O Si O O O O O O Si Si O Si Si Si O O O Si O O O Si O O O Si Si O O Si O O O Si O Si O O Si O O O O O Si O Si O Si Si O O Si Si Si O O O O O Si O O O O Si Si O O O O Hf Hf O Hf O O Hf O Hf O O Hf Hf O Hf O Hf O O O O O O Hf O O O O O Hf O Hf O O Hf Hf O O Hf O O O O O O O O O Hf O O O O Hf O O Hf Hf Hf O O Hf O Hf Hf O O O O O Hf O O Y O Mo O Mo O O O O Mo O O O Y Y O O O O O Mo O O Y O", "tags": "10000100011111010100010000011110100100011101110110011100100100010010101011121212111122212122221111112211112121212221212212112212111122222222112211111111111111111111111111", "positions_angstrom": [[5.358, 4.29, 10.176], [2.27, 1.735, 8.386], [4.449, 5.534, 6.188], [8.019, 7.15, 5.196], [8.524, 3.012, 6.42], [0.807, 4.469, 10.365], [5.318, 6.712, 5.448], [0.569, 9.319, 8.636], [6.514, 10.289, 7.686], [2.803, 0.739, 9.542], [2.84, 6.954, 11.442], [5.722, 8.684, 9.636], [0.648, 1.454, 11.579], [1.668, 6.433, 14.237], [6.81, 8.898, 8.504], [9.81, 9.392, 14.778], [5.598, 1.404, 5.823], [8.329, 9.035, 9.132], [6.651, 0.181, 6.088], [6.735, 7.722, 7.394], [9.37, 0.597, 7.839], [1.45, 7.87, 14.981], [8.494, 4.187, 7.533], [1.124, 5.967, 8.311], [9.398, 8.479, 6.887], [2.342, 7.92, 7.165], [1.857, 1.486, 6.798], [9.837, 3.777, 10.172], [4.124, 1.208, 10.316], [3.114, 5.76, 10.333], [10.623, 0.247, 14.23], [7.057, 4.287, 8.233], [3.868, 3.745, 12.306], [2.818, 5.676, 6.094], [5.484, 4.293, 8.578], [1.525, 2.515, 12.436], [4.62, 2.615, 6.321], [8.17, 0.663, 5.651], [8.886, 5.684, 7.117], [5.514, 8.559, 11.235], [2.652, 6.472, 12.978], [6.622, 7.614, 11.84], [1.88, 10.378, 6.566], [3.955, 8.097, 11.45], [10.566, 0.343, 12.636], [1.53, 5.799, 9.86], [4.791, 5.529, 7.784], [2.978, 2.677, 13.094], [5.593, 10.069, 11.876], [1.972, 9.331, 7.8], [1.638, 6.504, 6.845], [8.771, 4.708, 10.894], [10.022, 7.117, 16.6], [5.409, 3.798, 11.721], [9.27, 1.555, 6.516], [6.573, 7.714, 5.774], [1.317, 7.178, 10.793], [0.367, 1.914, 6.239], [4.869, 4.063, 5.588], [5.961, 2.244, 11.786], [4.868, 2.918, 7.922], [9.285, 6.987, 6.234], [3.149, 9.836, 8.792], [6.286, 4.72, 12.655], [9.59, 3.572, 8.561], [6.321, 9.27, 5.301], [4.937, 1.01, 11.693], [9.541, 9.507, 8.143], [1.619, 0.596, 10.629], [3.066, 2.214, 6.001], [9.994, 2.272, 10.825], [0.346, 6.641, 5.843], [5.402, 3.938, 20.342], [8.807, 3.81, 20.325], [1.711, -0.155, 18.824], [3.538, 0.121, 22.92], [6.97, -0.16, 20.772], [8.788, 9.212, 22.441], [5.19, 9.108, 20.238], [7.037, 6.808, 24.454], [10.516, 1.151, 19.318], [7.063, 2.576, 20.55], [10.577, 5.138, 20.738], [7.122, 1.208, 19.078], [10.538, 5.368, 22.931], [3.534, 3.994, 24.405], [8.791, 2.704, 24.028], [3.695, 2.652, 20.178], [5.289, 7.955, 24.025], [6.796, 5.124, 16.889], [1.789, 6.484, 22.639], [5.287, 1.239, 22.634], [5.288, 6.487, 22.636], [3.536, 9.245, 24.388], [10.432, 0.764, 17.165], [8.679, 8.948, 20.335], [8.75, -0.07, 19.004], [10.035, 3.527, 16.534], [10.578, 7.81, 20.599], [5.348, 5.554, 19.068], [10.536, 6.807, 24.454], [3.538, 5.368, 22.931], [3.484, -0.15, 20.722], [1.795, 3.751, 20.307], [1.709, 7.679, 18.566], [10.546, 2.616, 20.725], [7.037, 5.371, 22.928], [3.398, 1.134, 18.875], [10.542, 1.554, 24.448], [6.745, 7.866, 17.199], [8.788, 7.958, 24.026], [1.597, 2.408, 18.747], [8.793, 3.963, 22.448], [1.792, 1.238, 22.629], [1.784, 9.21, 22.441], [4.568, 8.101, 18.452], [7.04, 9.25, 24.397], [3.474, 7.76, 20.607], [5.294, 9.211, 22.442], [10.543, 3.996, 24.406], [1.786, 8.944, 20.362], [3.538, 1.551, 24.454], [7.141, 5.105, 20.781], [8.177, 7.047, 14.435], [5.284, 3.96, 22.449], [5.288, 2.704, 24.03], [8.86, 5.179, 18.796], [7.039, 3.997, 24.399], [3.469, 6.418, 19.074], [7.226, 6.472, 18.632], [10.521, 6.446, 19.106], [5.824, 2.952, 18.455], [8.787, 6.487, 22.637], [10.54, 0.119, 22.921], [7.038, 1.557, 24.45], [1.788, 7.954, 24.026], [7.038, 0.122, 22.923], [3.541, 6.804, 24.457], [10.538, 9.248, 24.396], [8.79, 1.238, 22.635], [10.57, -0.184, 20.83], [3.479, 5.101, 20.746], [1.791, 2.703, 24.027], [1.788, 3.959, 22.446], [2.826, 2.767, 14.682], [7.854, 5.991, 12.322], [3.589, 2.022, 17.12], [9.76, 7.536, 14.934], [5.317, 0.208, 18.83], [9.27, 1.959, 16.499], [1.54, 0.233, 14.986], [5.544, 3.022, 15.494], [4.545, 7.383, 15.57], [8.917, 7.673, 18.794], [5.473, 3.962, 16.921], [1.747, 5.112, 18.732], [5.698, 9.953, 15.54], [7.571, 1.593, 16.863], [2.012, 3.662, 16.582], [1.444, 9.232, 16.748], [6.839, 7.869, 20.155], [3.85, 1.222, 12.955], [3.491, 9.716, 16.764], [3.902, 4.831, 17.084], [8.948, 2.419, 18.748], [5.181, 8.59, 16.561], [9.613, 1.451, 14.764], [1.83, 5.27, 15.27], [3.931, 0.877, 15.313], [10.534, 6.355, 13.699]]}, "run_times": ["melt and quench of 2 cells with the learned potential PET-MAD, 64 runs (170 atoms): 2,051 to 5,493 s each on 4 vCPUs (AMD EPYC, Intel Xeon).", "r²SCAN relaxation, 128 runs (170 atoms): 131 to 1,350 s each on 16 vCPUs (AMD EPYC, Intel Xeon).", "HSE06 single point, 4 runs (170 atoms): 487 to 845 s each on 16 vCPUs (AMD EPYC, Intel Xeon)."]}